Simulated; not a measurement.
{"material": "amorphous SiO₂/largely crystalline HfO₂ with an oxide layer of 50% Ag and 50% Y, at 10.9×10¹⁴ cations/cm²", "family": "thinner and thicker dipole layers between amorphous silica and largely crystalline hafnia", "design": {"dopant": "Ag", "codopant": "Y", "share": 50, "cations": 12}, "added_cations_1e14_per_cm2": {"Ag": 5.44, "Y": 5.44}, "method": "Learned potentials made this structure. NEP89 quenched the two films, and PET-MAD relaxed them, and then, with every mass set to 25 u, melted the middle of the stack at 5000 K, held it at 3200 K for 4.5 ps, cooled it to 1400 K in 9 ps and then to 100 K, and relaxed it. r²SCAN at 500 eV (PAW, Γ point, dipole correction) then relaxed it for up to 12 steps, towards 0.12 eV/Å. Atoms tagged 0 stayed where the potentials put them, and those tagged 2 moved as one body. The undoped stacks' and crystalline oxides' values were calculated beforehand in the DFT code, with the same PAW files. A threshold shift is the vacuum step of a blank, which is the same stack with a layer of HfO₂, less this stack's. The blank's layer has as many cations as this one. What HSE06 adds to the blank is taken from a blank with eight. No cell was tested for whether bonds still join the silica to the hafnia.", "check_against_measurements": "At this dose the method failed its check. With La, Al and Y, mean shifts from the blank were 0.37 V off, where predicting no shift gives 0.29, though the three came out in the measured order. From the stack with no layer, which wasn't the check's zero, they were 0.20 V off. The measured values were interpolated or scaled from other doses, and the other elements and quantities are unchecked at this one. No measured shift was compared for Ag. Measured with Y alone, in other stacks: −0.14 V for 0.1 nm of its oxide, and −0.22 V for 0.7 nm (Zheng et al., IEEE Transactions on Electron Devices, 2022).", "limits": "There is no silicon channel, gate metal or fixed charge, and the layer was put at the interface by hand. The potentials have no explicit long-range electrostatics. PET-MAD's energies favour large dipoles more than r²SCAN's do, so it probably exaggerates differences between layers. The slab's free faces can set its gap. The melt's height is fixed by an assumed volume for each oxide, which the added thickness mostly repeats.", "note": "This is one small glass. Its step scatters from glass to glass by 0.6 to 1.2 V, depending on the layer, so only the mean of many is a prediction. A state's shares are as the DFT code divides it among the atoms, and another division would give other shares.", "zero_of_the_shifts": "The blank only adds HfO₂ to HfO₂, which should shift nothing, yet its vacuum step lies 0.41 ± 0.05 V from that of the stack with no layer, for an unknown cause. So the zero of these shifts is unsure by about that much, and those from the blank were mostly more negative than the measured ones.", "threshold_shift_of_all_cells_V": {"mean": -1.019, "standard_error": 0.088, "cells": 117, "mean_from_the_stack_with_no_layer": -0.579}, "r2SCAN": {"vacuum_step_hafnia_less_silica_eV": -0.525, "slab_gap_eV": 2.239, "highest_filled_state_shares": {"Si": 0.0, "O": 0.54, "Hf": 0.01, "Y": 0.01, "Ag": 0.43}, "lowest_empty_state_shares": {"Si": 0.03, "O": 0.37, "Hf": 0.0, "Y": 0.01, "Ag": 0.58}, "threshold_shift_V": -0.904, "largest_force_left_eV_per_angstrom": 0.062, "dopants": {"Ag": {"effective_coordination_number": 2.99, "oxygen_bond_angstrom": 2.31, "share_of_its_oxygens_on_Si": 0.68, "share_of_its_oxygens_on_Hf": 0.32}, "Y": {"effective_coordination_number": 5.37, "oxygen_bond_angstrom": 2.28, "share_of_its_oxygens_on_Si": 0.45, "share_of_its_oxygens_on_Hf": 0.5}}, "Si_O_Si_bridges": 42, "oxygens_on_one_Si": 12, "O_O_bonds": 0}, "structure_from_the_learned_potentials": {"cell_angstrom": [10.5, 10.5, 30.0], "elements": "Si Si O O O Si O Si Si O O Si O O Si O O O O O O Si O O Si Si Si Si O O O Si O O O O Si O Si O O O O O Si O O O Si O O Si O Si O O Si O O O Si O Si O O O O O Si O Si O O O O Hf O Hf O Hf O O Hf O Hf Hf O O Hf O O O Hf O Hf O Hf O O O Hf O Hf O Hf Hf O Hf O O O O O O O O O O O O Hf O O O O Hf Hf O O Hf O O O Hf Hf Hf O Hf O O Hf O O O Y O O O Y Y Ag O O Ag O O O Ag Ag O O Y Ag Y Y O Ag O", "tags": "011011000100011110110110101111011001110111111100100100111010000011000100212111112222122221121212211111221112212111212121221212121222212221112211111111111111111111111111", "positions_angstrom": [[5.265, 9.789, 6.331], [7.349, 5.923, 9.357], [3.756, 4.701, 15.121], [4.364, 3.748, 6.736], [8.357, 5.337, 10.486], [2.549, 3.863, 14.345], [2.082, 4.79, 7.387], [4.171, 7.804, 8.344], [0.012, 1.104, 7.058], [4.847, 0.519, 11.901], [4.382, 6.175, 8.064], [0.307, 8.926, 6.066], [2.952, 1.602, 7.541], [9.208, 6.731, 17.299], [0.042, 7.518, 11.036], [8.326, 1.12, 12.231], [5.8, 6.291, 15.581], [5.263, 8.869, 7.709], [9.684, 3.183, 10.984], [1.457, 7.95, 10.377], [6.665, 4.502, 8.857], [2.934, 7.828, 10.992], [1.798, 2.929, 9.271], [0.81, 10.486, 6.17], [2.029, 0.87, 14.217], [8.231, 9.89, 6.303], [7.754, 3.507, 14.51], [4.018, 4.999, 11.935], [2.982, 4.053, 12.757], [3.143, 9.052, 12.009], [0.596, 0.721, 8.556], [5.227, 5.17, 14.569], [1.156, 4.451, 14.815], [3.448, 6.298, 5.695], [4.139, 8.991, 5.405], [10.184, 8.296, 12.377], [3.292, 0.155, 11.615], [6.982, 2.705, 10.744], [2.056, 1.378, 8.874], [3.223, 6.312, 11.414], [9.432, 8.153, 9.907], [0.465, 0.83, 14.649], [6.452, 7.06, 10.041], [6.15, 3.848, 14.552], [9.83, 4.693, 10.375], [2.744, 10.059, 14.943], [1.498, 8.148, 5.275], [10.365, 4.466, 8.863], [8.314, 2.656, 11.705], [6.758, 9.815, 5.645], [2.825, 8.132, 7.486], [5.891, 3.441, 9.799], [8.307, 6.558, 8.156], [2.994, 7.885, 5.878], [4.015, 8.233, 9.852], [2.813, 0.551, 10.07], [1.893, 9.136, 16.07], [8.932, 0.849, 6.695], [7.792, 1.923, 14.888], [9.318, 9.075, 5.377], [3.603, 5.219, 6.956], [0.397, 2.699, 6.948], [4.455, 2.186, 7.343], [5.073, 0.924, 6.506], [4.745, 4.155, 10.737], [0.17, 5.886, 11.107], [5.297, 2.321, 8.742], [10.45, 8.149, 7.485], [1.056, 3.74, 8.056], [5.095, 5.626, 13.005], [9.045, 8.014, 8.314], [8.076, 9.159, 7.736], [2.041, 5.616, 24.665], [1.76, 10.217, 17.322], [9.037, 5.616, 24.662], [8.901, 8.429, 18.356], [5.83, 0.132, 15.688], [3.772, 5.869, 20.548], [8.517, 4.57, 15.447], [7.338, 0.538, 20.633], [9.03, 2.806, 24.721], [2.036, 0.365, 24.671], [0.288, 1.657, 24.299], [0.292, 0.404, 22.715], [9.056, 3.097, 19.457], [9.043, 9.495, 23.201], [9.042, 0.367, 24.673], [0.287, 3.13, 22.913], [3.789, 6.906, 24.297], [6.03, 3.356, 17.334], [5.619, 7.043, 20.928], [5.538, 8.056, 24.724], [7.352, 5.961, 20.573], [5.534, 0.365, 24.657], [2.26, 8.647, 18.964], [7.296, 0.398, 22.715], [2.04, 4.243, 23.194], [9.05, 1.723, 20.929], [2.047, 4.546, 21.024], [2.048, 1.74, 20.763], [5.51, 3.216, 19.27], [3.97, 9.816, 19.051], [9.034, 4.241, 23.195], [7.275, 5.652, 22.715], [0.225, 5.842, 20.615], [3.78, 0.691, 20.586], [5.533, 1.736, 20.774], [5.532, 4.245, 23.198], [2.041, 2.808, 24.722], [9.101, 7.01, 20.195], [2.039, 8.058, 24.723], [7.482, 9.172, 13.612], [2.073, 9.701, 20.922], [7.328, 1.933, 19.102], [7.293, 8.376, 22.912], [0.172, 9.166, 19.119], [5.534, 5.614, 24.676], [8.999, 9.75, 21.104], [3.777, 0.396, 22.71], [0.206, 4.525, 19.07], [5.54, 9.487, 23.194], [5.531, 2.806, 24.722], [1.794, 6.998, 20.163], [3.79, 8.372, 22.904], [5.582, 9.729, 21.104], [3.784, 1.656, 24.291], [2.037, 3.16, 19.25], [3.786, 3.12, 22.896], [5.481, 4.53, 20.957], [7.288, 6.905, 24.299], [0.292, 8.376, 22.902], [0.293, 5.653, 22.71], [7.281, 3.126, 22.903], [0.226, 0.322, 20.606], [0.292, 6.909, 24.293], [2.04, 9.494, 23.196], [3.793, 5.649, 22.713], [5.562, 8.471, 19.497], [3.731, 4.538, 19.017], [3.949, 7.292, 19.056], [7.284, 1.659, 24.293], [9.044, 8.056, 24.725], [7.209, 9.707, 18.995], [7.418, 4.535, 19.166], [6.418, 0.518, 13.596], [3.793, 2.026, 18.919], [9.157, 2.881, 17.367], [8.964, 10.12, 16.958], [7.263, 1.276, 16.966], [9.651, 9.485, 14.135], [3.337, 5.809, 17.103], [9.034, 4.526, 21.103], [2.217, 0.844, 12.609], [5.772, 8.486, 15.619], [1.519, 3.099, 17.294], [0.566, 8.582, 15.381], [2.749, 2.258, 14.698], [6.978, 7.918, 11.942], [4.091, 1.004, 16.869], [2.576, 7.949, 16.952], [8.163, 3.661, 12.956], [7.225, 5.425, 17.118], [8.744, 10.026, 10.905], [0.189, 1.248, 16.952], [10.494, 4.677, 16.635], [6.947, 7.156, 18.666], [5.947, 9.818, 10.17], [0.228, 1.724, 19.118]]}, "structure_after_r2SCAN": {"cell_angstrom": [10.5, 10.5, 30.0], "elements": "Si Si O O O Si O Si Si O O Si O O Si O O O O O O Si O O Si Si Si Si O O O Si O O O O Si O Si O O O O O Si O O O Si O O Si O Si O O Si O O O Si O Si O O O O O Si O Si O O O O Hf O Hf O Hf O O Hf O Hf Hf O O Hf O O O Hf O Hf O Hf O O O Hf O Hf O Hf Hf O Hf O O O O O O O O O O O O Hf O O O O Hf Hf O O Hf O O O Hf Hf Hf O Hf O O Hf O O O Y O O O Y Y Ag O O Ag O O O Ag Ag O O Y Ag Y Y O Ag O", "tags": "011011000100011110110110101111011001110111111100100100111010000011000100212111112222122221121212211111221112212111212121221212121222212221112211111111111111111111111111", "positions_angstrom": [[5.265, 9.789, 6.331], [7.344, 5.921, 9.343], [3.651, 4.549, 15.014], [4.364, 3.748, 6.736], [8.352, 5.35, 10.478], [2.443, 3.749, 14.21], [2.082, 4.79, 7.387], [4.171, 7.804, 8.344], [0.012, 1.104, 7.058], [4.808, 0.523, 11.867], [4.382, 6.175, 8.064], [0.307, 8.926, 6.066], [2.952, 1.602, 7.541], [9.2, 6.613, 17.141], [0.003, 7.497, 11.069], [8.26, 1.1, 12.171], [5.658, 6.186, 15.53], [5.263, 8.869, 7.709], [9.649, 3.163, 10.945], [1.413, 7.981, 10.426], [6.665, 4.502, 8.857], [2.906, 7.81, 10.978], [1.803, 2.928, 9.271], [0.81, 10.486, 6.17], [1.948, 0.741, 14.075], [8.231, 9.89, 6.303], [7.67, 3.429, 14.436], [3.934, 4.956, 11.863], [2.892, 3.977, 12.634], [3.184, 9.013, 12.003], [0.596, 0.721, 8.556], [5.112, 5.07, 14.499], [1.039, 4.322, 14.658], [3.448, 6.298, 5.695], [4.139, 8.991, 5.405], [10.078, 8.23, 12.408], [3.278, 0.11, 11.559], [6.946, 2.709, 10.724], [2.056, 1.378, 8.874], [3.157, 6.272, 11.334], [9.423, 8.126, 9.905], [0.406, 0.613, 14.554], [6.405, 7.037, 9.992], [6.075, 3.783, 14.454], [9.816, 4.684, 10.373], [2.765, 9.983, 14.772], [1.498, 8.148, 5.275], [10.365, 4.466, 8.863], [8.28, 2.632, 11.663], [6.758, 9.815, 5.645], [2.825, 8.132, 7.486], [5.873, 3.448, 9.782], [8.307, 6.558, 8.156], [2.994, 7.885, 5.878], [3.983, 8.234, 9.842], [2.837, 0.505, 10.009], [2.002, 9.006, 15.907], [8.932, 0.849, 6.695], [7.712, 1.847, 14.791], [9.318, 9.075, 5.377], [3.603, 5.219, 6.956], [0.397, 2.699, 6.948], [4.455, 2.186, 7.343], [5.073, 0.924, 6.506], [4.693, 4.142, 10.675], [0.165, 5.863, 11.109], [5.297, 2.321, 8.742], [10.45, 8.149, 7.485], [1.056, 3.74, 8.056], [4.981, 5.577, 12.957], [9.045, 8.014, 8.314], [8.076, 9.159, 7.736], [2.049, 5.462, 24.498], [1.78, 10.064, 17.165], [9.045, 5.462, 24.494], [8.901, 8.258, 18.243], [5.797, 0.022, 15.597], [3.778, 5.732, 20.395], [8.44, 4.479, 15.382], [7.342, 0.395, 20.472], [9.038, 2.653, 24.554], [2.044, 0.212, 24.504], [0.296, 1.504, 24.132], [0.3, 0.25, 22.548], [9.058, 2.954, 19.303], [9.052, 9.341, 23.034], [9.05, 0.214, 24.506], [0.295, 2.977, 22.746], [3.797, 6.752, 24.13], [6.026, 3.23, 17.194], [5.633, 6.909, 20.775], [5.547, 7.902, 24.557], [7.354, 5.817, 20.424], [5.542, 0.212, 24.49], [2.289, 8.53, 18.794], [7.305, 0.245, 22.548], [2.048, 4.09, 23.027], [9.059, 1.574, 20.768], [2.041, 4.408, 20.857], [2.049, 1.602, 20.619], [5.513, 3.077, 19.124], [3.993, 9.697, 18.897], [9.042, 4.088, 23.028], [7.283, 5.498, 22.548], [0.238, 5.691, 20.454], [3.785, 0.557, 20.432], [5.536, 1.6, 20.622], [5.54, 4.092, 23.031], [2.049, 2.654, 24.555], [9.116, 6.864, 20.018], [2.047, 7.904, 24.556], [7.436, 9.079, 13.559], [2.089, 9.554, 20.738], [7.326, 1.805, 18.962], [7.302, 8.223, 22.745], [0.17, 9.049, 18.934], [5.542, 5.46, 24.509], [9.0, 9.593, 20.926], [3.785, 0.243, 22.543], [0.191, 4.385, 18.902], [5.548, 9.334, 23.027], [5.54, 2.652, 24.555], [1.769, 6.854, 19.955], [3.798, 8.219, 22.737], [5.607, 9.59, 20.936], [3.792, 1.503, 24.124], [2.034, 3.022, 19.109], [3.794, 2.966, 22.729], [5.499, 4.399, 20.791], [7.296, 6.752, 24.132], [0.3, 8.223, 22.735], [0.302, 5.5, 22.543], [7.29, 2.972, 22.736], [0.228, 0.17, 20.443], [0.3, 6.756, 24.126], [2.049, 9.34, 23.029], [3.801, 5.496, 22.546], [5.571, 8.341, 19.34], [3.734, 4.412, 18.874], [3.951, 7.179, 18.949], [7.293, 1.506, 24.126], [9.052, 7.902, 24.558], [7.235, 9.596, 18.797], [7.43, 4.405, 19.005], [6.39, 0.423, 13.512], [3.785, 1.903, 18.782], [9.159, 2.694, 17.215], [8.987, 9.914, 16.647], [7.276, 1.113, 16.846], [9.557, 9.242, 14.368], [3.207, 5.687, 16.988], [9.039, 4.382, 20.938], [2.116, 0.767, 12.469], [5.591, 8.382, 15.569], [1.517, 2.971, 17.147], [0.72, 8.322, 15.26], [2.625, 2.146, 14.558], [6.924, 7.888, 11.883], [4.079, 0.987, 16.699], [2.818, 7.893, 16.768], [8.133, 3.638, 12.909], [7.148, 5.32, 16.993], [8.748, 9.955, 10.982], [0.225, 1.124, 16.819], [10.435, 4.547, 16.499], [6.96, 7.024, 18.531], [5.994, 9.855, 10.159], [0.242, 1.588, 18.975]]}, "run_times": ["melt and quench of 2 cells with the learned potential PET-MAD, 64 runs (168 atoms): 2,908 to 5,626 s each on 4 vCPUs (AMD EPYC, Intel Xeon).", "r²SCAN relaxation, 120 runs (168 atoms): 112 to 866 s each on 16 vCPUs (AMD EPYC, Intel Xeon).", "HSE06 single point, 4 runs (168 atoms): 666 to 1,757 s each on 16 vCPUs (AMD EPYC, Intel Xeon)."]}